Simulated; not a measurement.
{"formula": "Sr2ZnZrSe5", "space_group": "Cmc2_1", "property": "orbital make-up of the electronic states", "method": {"name": "r²SCAN+rVV10, with Löwdin's projections of the states", "program": "our DFT code", "known_error": "In our tests on 61 crystals, our DFT code and VASP agreed within 0.05 eV on a centre and 1 point on a share nine times in ten, but another choice of orbitals often changes a share by 10 to 60% of itself, and typically moves a centre by 0.1 eV, or by 0.3 for an early metal's d and 0.7 for a metal's p."}, "notes": ["Our DFT code projects the states on free atoms' orbitals, made orthogonal by Löwdin's method, and our own script averages over energy, so counts and shares are approximate.", "A shell's centre is the mean energy of the middle 80% of its filled states, over all its element's atoms, and its marks are the means around their 10% and 90% points. Its count includes its share of the bonds, so a formally empty shell has one too.", "In our tests against measurement (in arXiv:1505.05245 and arXiv:2007.11150), r²SCAN put the d states of Zn and Cd 1.6 to 3.2 eV too high.", "Energies are from the valence-band top, and states are counted down to −17 eV. A shell may have gaps between its marks, so its centre is a mean and needn't be a level. Weight in a distant band can pull a mark far out, and the centre too.", "The shares of the highest filled and the lowest empty state are means over any states that are degenerate with them. Those within 0.3 eV can differ, since a flatter band nearby can outweigh that state.", "The rest of the states lies in shells that aren't named, such as most elements' outer s, or in no orbital, as between the atoms. Most metals' empty p shells aren't projected on, so their neighbours' counts and shares take in part of that weight.", "The empty d shell of Sr is projected on for the shares, and not for the counts.", "The d shell of Sr is wide enough to take in part of the neighbours' states, so its weight in the filled states can be too high.", "These states are calculated without spin–orbit coupling, which would split Se 4p."], "caution": "The crystal's structure or ground state is in some doubt; see the notes after the results.", "structure": {"cell": {"a": 4.036, "b": 17.909, "c": 12.687}, "sites": [["Sr", "4a", 0, 0.1101, 0], ["Sr", "4a", 0, 0.1247, 0.3696], ["Zn", "4a", 0, 0.4436, 0.2408], ["Zr", "4a", 0, 0.2083, 0.6664], ["Se", "4a", 0, 0.057, 0.6334], ["Se", "4a", 0, 0.2863, 0.0228], ["Se", "4a", 0, 0.304, 0.3132], ["Se", "4a", 0, 0.3549, 0.6802], ["Se", "4a", 0, 0.5006, 0.4084]], "relaxed_in": "r²SCAN+rVV10", "starting_structure": "a calculated one from the Alexandria database"}, "values": {"filled_shells": {"Zn 3d": {"electrons_per_atom": 10.0, "centre_eV": -6.44, "lower_mark_eV": -6.6, "upper_mark_eV": -6.2}, "Zr 4d": {"electrons_per_atom": 2.6, "centre_eV": null, "lower_mark_eV": null, "upper_mark_eV": -1.5}, "Se 4p": {"electrons_per_atom": 5.0, "centre_eV": -2.16, "lower_mark_eV": -4.0, "upper_mark_eV": -0.7}}, "shares_within_0.3_eV_of_the_valence_band_top_percent": {"Se 4p": 90, "Sr 4d": 3, "Zr 4d": 2, "Zn 3d": 2, "the rest": 3}, "shares_within_0.3_eV_of_the_conduction_band_bottom_percent": {"Zr 4d": 73, "Se 4p": 12, "Sr 4d": 7, "the rest": 8}, "shares_of_the_highest_filled_state_percent": {"Se 4p": 90, "Sr 4d": 3, "Zr 4d": 2, "Zn 3d": 2, "the rest": 3}, "shares_of_the_lowest_empty_state_percent": {"Zr 4d": 71, "Sr 4d": 11, "Se 4p": 9, "the rest": 9}}, "ground_state": {"method": "r²SCAN+rVV10", "program": "our DFT code", "energy_above_hull_meV_per_atom": 18, "magnetic_order": "none"}, "notes_on_the_results": {"notes": ["Part of Zr 4d lies far down, among the s bands, which pull its lower mark down to −9.0 eV, and can pull its centre too, which comes out at −3.08 eV, so neither is given as a value.", "The remaining notes are on the crystal's structure and ground state.", "At its size, the gap in r²SCAN+rVV10 is typically 20 to 40% too narrow, by our tests, and can be under half the real one."]}, "run_times": {"this_property": ["Our DFT code, r²SCAN+rVV10 single point with density of states, 2 runs (18 atoms, 192 k-points, 980-point k-mesh for the density of states): 2.7 to 3.1 min each on 16 vCPUs (AMD EPYC).", "Of these, the runs added for the analysis of the shells (methods run: r²SCAN+rVV10) used 43 vCPU-minutes.", "Of these, the runs added for the analysis of the band edges (methods run: r²SCAN+rVV10) used 49 vCPU-minutes.", "A calculation may also rest on runs that weren't added for it."]}}